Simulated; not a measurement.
{"formula": "Fr3P", "space_group": "P6_3/mmc", "property": "optical response and colour of a metal", "method": {"name": "r²SCAN+rVV10", "program": "dft", "known_error": "In our tests on 21 metals, its reflectance near 633 nm missed the measured one by 4 percentage points in the median, but by 19 to 28 in copper, TiN and AuAl₂, and in an earlier test by 38 in VN."}, "notes": ["The spectrum is that of independent particles, without local fields or spin–orbit coupling. The free electrons' damping isn't calculated, but taken as 0.1 eV. The transitions between bands are smeared by 0.1 eV, and their lifetimes, which would smooth peaks and dips, are left out.", "A reflectance is a flat surface's at normal incidence, and the colour is that of its mirror reflection in daylight. They and ε are means over polarisations. The film is free-standing and has that mean ε, and the sunlight is AM1.5G. The sphere is far smaller than the wavelength, and a value for a range is a mean over photon energy.", "The remaining notes are on the crystal's structure and ground state.", "Nearly all the compounds of Fr from which the hull is built are copies of like elements' compounds, so a missing competing phase is likelier than usual."], "caution": "Some of these results are doubtful; see the notes after them.", "structure": {"cell": {"a": 6.282, "c": 11.236}, "sites": [["Fr", "2b", 0, 0, 0.25], ["Fr", "4f", "1/3", "2/3", 0.5786], ["P", "2c", "1/3", "2/3", 0.25]], "relaxed_in": "r²SCAN+rVV10", "starting_structure": "a guess, made by putting other elements into another crystal's structure, with its cell estimated from like compounds, by learned potentials and a fit to DFT's volumes"}, "values": {"unscreened_plasma_energy_of_free_electrons_eV": null, "polarisation_of_plasmon_and_onset": "none, as they are those of the mean ε", "lowest_plasmon_eV": null, "interband_onset_eV": null, "reflectance_percent": {"450 nm": 29, "550 nm": 28, "633 nm": 24, "650 nm": 24}, "permittivity_at_633_nm": {"ε1": 6.0, "ε2": 4.4}, "interband_ε2": {"0.5 eV": 2.4, "0.75 eV": 5.3, "1 eV": 6.4, "1.25 eV": 5.6, "1.5 eV": 4.1, "2 eV": 4.4, "3 eV": 6.5, "5 eV": 2.6}, "colour_CIELAB": {"L*": 59, "a*": -4, "b*": -3, "C*": 6}, "sunlight_absorbed_by_an_opaque_piece_percent": 73, "daylight_through_a_10_nm_film_percent": 55, "width_of_hyperbolic_range_eV": 0.0, "absorption_of_a_small_sphere_in_water_um2_per_um3": {"400 to 700 nm": 15, "700 to 1350 nm": 6.2}, "mean_interband_ε2_from_800_to_2500_nm": 5.1}, "ground_state": {"method": "r²SCAN+rVV10", "program": "dft", "energy_above_hull_meV_per_atom": 26, "magnetic_order": "none"}, "notes_on_the_results": {"notes": ["In this method it is a semimetal, whose few free carriers depend on how the Fermi level is smeared. Their plasma energy comes out about 0.7 eV, which is too rough to count as a value, and the plasmon gets none either.", "Up to 8 eV, the mean ε₂ of the transitions between bands has local peaks of 6.4 at 1.0 eV and 7.1 at 2.4 eV. It is already over 1 at 0.3 eV, the lowest energy that is looked at, so no onset is given.", "At 633 nm, depending on the polarisation, it reflects 21% across c and 30% along c, a contrast of 10 points by the unrounded values.", "Between 0.5 and 5 eV, a small sphere of it in water absorbs with its most prominent peak at 4.89 eV, where its cross-section for each volume is 76 μm² per μm³ and ε is −0.27 + 3.3i for the polarisation that absorbs most. The sphere's plasmon needs ε₁ near −3.5 and a small ε₂.", "From 2.56 eV to 2.68 eV, ε₁ is negative for one polarisation and positive for another, and that is the widest of several such stretches. But to count as hyperbolic it has to be larger in size than ε₂ in both, and no such range is 0.05 eV wide. Within that stretch it comes nearest at 2.64 eV, where ε is 6.7 + 5.6i across c and −0.22 + 6.6i along c.", "The remaining notes are on the crystal's structure and ground state.", "Another structure of this formula, one built by analogy with a form of Cs₃As, in space group P6_3cm, lies 19 meV per atom below the crystal.", "The ground state's bands, in r²SCAN+rVV10, touch or overlap only slightly, and that functional can close a real gap.", "Spin–orbit coupling takes the ground state's density of states at the Fermi level from 0.15 to 0.00 per eV per atom."]}, "run_times": {"this_property": ["r²SCAN+rVV10 single point with independent-particle optics (8 atoms, 196 k-points, 99 empty bands, k·p interpolation between the k-points): 50 min on 4 vCPUs (Intel Xeon)."]}}